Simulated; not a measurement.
{"formula": "C8H18Cl2N6O4Pt", "space_group": "P-1", "property": "effective masses", "method": {"name": "r²SCAN+rVV10 without spin–orbit coupling or phonons, as the bare bands' conductivity masses, averaged over each edge's carriers at 300 K", "program": "The DFT code and BoltzTraP2 26.3.1"}, "notes": ["A carrier's mass is the harmonic mean over directions.", "The distance to the next band is the least at one k-point, among the states within 0.1 eV of the edge.", "A density-of-states mass gives the effective density of states at 300 K, and can lie under the conductivity mass where a band isn't parabolic.", "Spin–orbit coupling on its heavy atoms can change the masses markedly.", "Values are capped at 50 mₑ. A heavier mass is only rough, and the interpolation's noise can make it far too light.", "Coordinates of k are in the reciprocal axes of the conventional cell.", "The remaining notes are on the crystal's structure and ground state.", "In a crystal of molecules, the gap in r²SCAN+rVV10 was typically 35 to 45% narrower than by G₀W₀ in our tests.", "With spin–orbit coupling a gap in r²SCAN+rVV10 is usually too narrow, so it needn't be nearer the real one than the gap without."], "structure": {"cell": {"a": 6.866, "b": 6.919, "c": 8.932, "alpha": 74.18, "beta": 73.01, "gamma": 63.19}, "sites": [["Pt", "1a", 0, 0, 0], ["C", "2i", 0.1263, 0.3016, 0.7105], ["C", "2i", 0.2635, 0.9394, 0.4299], ["C", "2i", 0.3277, 0.3156, 0.589], ["C", "2i", 0.4239, 0.0135, 0.7773], ["O", "2i", 0.0665, 0.5654, 0.2919], ["O", "2i", 0.4433, 0.6338, 0.1659], ["N", "2i", 0.1972, 0.1172, 0.82], ["N", "2i", 0.4545, 0.1624, 0.1364], ["N", "2i", 0.5038, 0.1099, 0.6367], ["H", "2i", 0.1659, 0.1162, 0.4069], ["H", "2i", 0.2012, 0.8568, 0.3787], ["H", "2i", 0.244, 0.8853, 0.5582], ["H", "2i", 0.3066, 0.3363, 0.4683], ["H", "2i", 0.3541, 0.4553, 0.6008], ["H", "2i", 0.2859, 0.2191, 0.1639], ["H", "2i", 0.3076, 0.6063, 0.1957], ["H", "2i", 0.4312, 0.5072, 0.8432], ["H", "2i", 0.4768, 0.7772, 0.9756], ["Cl", "2i", 0.075, 0.7309, 0.8612]], "relaxed_in": "r²SCAN+rVV10", "starting_structure": "a measured one from the Crystallography Open Database"}, "values": {"electron_mass_mₑ": 30, "electron_masses_by_direction_mₑ": {"at 8° from [1−10]": 20, "at 6° from [11−1]": 37, "at 13° from [101]": 46}, "electron_density_of_states_mass_mₑ": 12, "effective_density_of_conduction_states_at_300_K_per_cm3": 9.9e+20, "conduction_bottom_at": "Γ", "distance_to_the_next_conduction_band_eV": 0.36, "hole_mass_mₑ": 4.5, "hole_masses_by_direction_mₑ": {"along b": 2.2, "at 7° from [10−1]": 5.0, "at 26° from [1−11]": "over 50"}, "hole_density_of_states_mass_mₑ": 6.2, "effective_density_of_valence_states_at_300_K_per_cm3": 3.9e+20, "valence_top_at": "zone-boundary point k = (0, 0.5, 0.5)", "distance_to_the_next_valence_band_eV": 0.1}, "ground_state": {"method": "r²SCAN+rVV10", "program": "dft", "energy_above_hull_meV_per_atom": 141, "magnetic_order": "none"}, "notes_on_the_results": {"notes": ["Holes, whose edge lies at the zone-boundary point k = (0, 0.5, 0.5): 2.24 mₑ along b, 5.03 at 7° from [10−1] and 62 at 26° from [1−11], with a harmonic mean of 4.54. Their density-of-states mass, with all bands and valleys, is 6.20 mₑ. At the edge's own wavevector, the next band lies 0.28 eV lower. Among the states within 0.1 eV of the edge, that vertical distance falls to about 0.10 eV.", "The remaining notes are on the crystal's structure and ground state.", "Its volume ends 8% smaller than in the measured structure from which it began. The calculation leaves out thermal and zero-point expansion."], "on_the_method": {"known_error": "We have no test on crystals of molecules or on bands as narrow as its electrons' and holes', whose masses depend strongly on the functional, and whose real carriers often hop as small polarons."}}, "run_times": {"this_property": ["r²SCAN+rVV10 single point with band energies, 5 runs (39 atoms, 32 k-points): from 14 s (bands at 27 k-points) to 31 s (bands at 320 k-points) on 16 vCPUs, summing to 1.7 min.", "BoltzTraP2, band interpolation and Boltzmann transport (39 atoms, 4 bands, 365 irreducible k-points): 5 s on 4 vCPUs (AMD EPYC).", "Together these used 28 vCPU-minutes."]}}